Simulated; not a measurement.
{"formula": "BiInO3", "space_group": "R3c", "property": "spin–orbit splittings at the band edges", "method": {"name": "r²SCAN with spin–orbit coupling", "program": "dft", "known_error": "In our tests on 11 semiconductors with no atom heavier than tellurium, r²SCAN's split-off energies were typically 5% under the measured ones (in Carrier and Wei, arXiv:cond-mat/0403409), while its gaps are usually too narrow, and its spin splittings have had only one test against measurement (Sakano et al., arXiv:1205.3005)."}, "notes": ["The bands, and so the gap, were made self-consistent with spin–orbit coupling, with no atom moved.", "Coordinates of k are in the reciprocal axes of the conventional cell.", "The remaining notes are on the crystal's structure and ground state.", "With spin–orbit coupling a gap in r²SCAN is usually too narrow, so it needn't be nearer the real one than the gap without."], "structure": {"cell": {"a": 5.862, "c": 14.612}, "sites": [["Bi", "6a", 0, 0, 0], ["In", "6a", 0, 0, 0.2165], ["O", "18b", 0.0931, 0.3679, 0.2753]], "relaxed_in": "r²SCAN", "starting_structure": "a calculated one from the Alexandria database"}, "values": {"r²SCAN_gap_without_the_coupling_eV": 3.54, "r²SCAN_gap_with_the_coupling_eV": 3.11, "valence_top_at": "near k = (0.08, 0.17, 1.42)", "conduction_bottom_at": "near k = (0.15, 0.42, 0.98)", "valence_spin_splitting_meV": 6, "conduction_spin_splitting_meV": 280, "conduction_spin_splitting_coefficient_α_eV_Å": 0.97}, "ground_state": {"method": "r²SCAN", "program": "dft", "energy_above_hull_meV_per_atom": 31, "magnetic_order": "none"}, "notes_on_the_results": {"notes": ["Without the coupling, neither edge is a threefold level that lies clear of the other bands, so no split-off energy is given.", "Spins at the valence edge: the band's two branches lie 6.2 meV apart. The edge is a valley away from the k-points at which time reversal makes them meet, so it has no linear coefficient.", "Spins at the conduction edge: the band's two branches lie 281 meV apart. The edge lies 0.157 Å⁻¹ from the zone-boundary point k = (0, 0.5, 1), where time reversal makes them meet, and 82 meV lower than the band there. Near that point they part by 2αk, with a linear coefficient α of 0.97 eV Å along [1 0 0], 0.59 roughly along [1 3 1], and next to nothing at right angles to both. The spins mix Rashba's pattern with Dresselhaus's. Their component along any one axis makes up at most 72% of their squared length, with each direction of k weighted by its splitting squared. Rashba's pattern makes up 77% of the spins' squared length, with the same weights.", "The remaining notes are on the crystal's structure and ground state.", "Without spin–orbit coupling, a wide gap in r²SCAN of an oxide of Bi is typically within about 10% of the measured edge of absorption."]}, "run_times": {"this_property": ["r²SCAN+SOC single point with band energies (10 atoms, 4×4×4 k-mesh, with a search for the band edges over many further k-points): 17 s on 16 vCPUs (AMD EPYC)."]}}